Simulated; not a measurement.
{"step": "AlH2(hfac)* → AlH(hfac)* + H*", "abbreviations": {"hfac": "hexafluoroacetylacetonate, C5HO2F6"}, "face": "Cu(111)", "about": "Part of a network of reactions for the thermal atomic layer deposition of Cu on itself. The slab was cut from the crystal at rev-vdW-DF2's lattice (a = 3.608 Å), and is 6.2 Å thick, with its lowest 50% of atoms held. In rev-vdW-DF2's tests of this slab with Cl, CO and an adatom, a finer k-mesh than the energies' moved an energy of adsorption by up to 0.02 eV (1.4%), a wider cell (where the site was the same) by 0.03 eV (2.2%), and more held layers by 0.04 eV (3.0%), where the percentages are of those energies' mean size.", "method": "Plane-wave PAW DFT in our DFT code. rev-vdW-DF2 made the structures and vibrations, from starts that learned potentials proposed, and r²SCAN+rVV10, optB88-vdW and RPBE are single points on those structures. optB88-vdW is close kin to rev-vdW-DF2, so their agreement shows little, and RPBE has no dispersion, so it binds large fragments too weakly. A star marks what is adsorbed. Each fragment is alone in its cell on a clean face, where a film that grows is crowded and rough. Energies are electronic, with no zero-point energy unless they say so. The slab is Cu100, with its lowest 50 atoms held, in a cell of 1.41 nm² by 25 Å, with a dipole correction. Its k-mesh is 2×2 shifted for structures and 3×3 shifted for energies, which are extrapolated from a Gaussian smearing of 0.2 eV. Each energy had a search for lower electronic states. rev-vdW-DF2's also tested for a magnet, and the other methods have spin only where it found one. Wavenumbers are with the slab held still, so by the reduced mass the stretch of a bond to one of its atoms is too low, by up to about half where that atom is much the lighter. Reactants and products are each at their lowest found, and apart, from runs that aren't among those timed here. Free molecules and solids were relaxed in rev-vdW-DF2 too, in cells and meshes of their own, and each method has one cutoff for them and the slab. Atoms count as bonded within 1.22 times the sum of their covalent radii plus 0.1 Å, and hollows of different stacking aren't told apart.", "search": "The learned potential PET-MAD began 18 scans and 40 guesses with the bonds half made, and refined the lowest, which it also tried at 24 other places. Another learned potential climbed from 32 copies of the lowest tops. A second search began from a low pose of AlH2(hfac)* that DFT had relaxed, and DFT also tried pulling that apart. DFT tried 4 of the lowest paths, and a lower one may exist. Moves between sites and conformers are taken to be faster than the step. One calculator jumped between all these structures, which is the likely cause of any warning on its trajectory's energy.", "known_errors": ["Against 15 barriers of small molecules on Ru, Rh, Ir and NiAl, derived from measurements (three are those of functionals that match molecular beams, one of them RPBE), the mean absolute error was 0.41 eV (46% of the mean size) in rev-vdW-DF2, 0.50 (55%) in r²SCAN+rVV10, 0.35 (39%) in optB88-vdW and 0.16 (18%) in RPBE. On average rev-vdW-DF2 put the 7 from the gas 0.56 eV (77%) too low, the 5 splittings on the surface 0.29 eV (31%) too low and the 3 recombinations 0.28 eV (22%) too high. In rev-vdW-DF2, 29 differences between them of over 0.2 eV (0.87 on average) were 58% off, and 86% had the right sign. So rev-vdW-DF2 missed our pass mark (0.2 eV and 25%, with differences under 50% off and 85% right in sign). RPBE met it. Trends between faces are barely tested. No measured case had a halogen, a precursor or a large ligand, or was on Mo or a silicide.", "In all 26 whole reactions that were checked against tabulated enthalpies (of metal halides, carbonyls and RuO₄), all four methods put the way from the gaseous precursor to the film too far uphill, by a mean 1.6 to 1.9 eV a molecule (47% to 57% of the mean size). Their spread doesn't show this error, and how it's shared among the steps is unknown.", "A random 162 steps were searched again on PET-MAD alone, about three times as hard and from another seed. In rev-vdW-DF2 its top was over 0.1 eV lower (about 14% of a typical barrier) in 24, and that much higher in 11. Only 10 of the lower ones were converged saddles that lead to the products, and those were at most 0.5 eV lower.", "As a test of the program alone, VASP made r²SCAN+rVV10 single points on the same structures for 1099 steps of smaller fragments without spin. Its barriers differed from our DFT code's by a mean 0.004 eV (0.6% of their mean size), and by at most 0.03."], "outcome": "The top is a saddle that was converged on DFT's forces, with a negative curvature along its mode. DFT relaxations from its two sides gave the structures before and after it. Those could stop at 0.05 eV/Å, so either may be a shelf and no true minimum. The saddle's mode hardly changes the reacting Al–H distance, so it's mainly another motion, such as a turn, a slide or an approach to the slab.", "top_above_the_reactants_eV": {"rev-vdW-DF2": 0.02, "r²SCAN+rVV10": 0.02, "optB88-vdW": 0.02, "RPBE": -0.01, "range": "0.03 eV, of values near zero (0.00 eV without RPBE)"}, "top_above_the_free_molecule_eV": {"rev-vdW-DF2": -1.38, "r²SCAN+rVV10": -1.88, "optB88-vdW": -1.35, "RPBE": -0.39, "range": "1.49 eV, 119% of their mean size (0.53 eV without RPBE)", "signs": "agree"}, "reaction_energy_eV": {"rev-vdW-DF2": -0.27, "r²SCAN+rVV10": -0.29, "optB88-vdW": -0.28, "RPBE": -0.31, "range": "0.04 eV, 14% of their mean size (0.02 eV without RPBE)", "signs": "agree"}, "rates": {"about": "By transition-state theory, at kT/h over the highest in free energy of the top and the two sides, with no tunnelling, diffusion or count of equivalent paths. Where two fragments meet, a constant is per site, and is to be multiplied by both coverages. The adsorbate's atoms vibrate harmonically on a rigid slab, with imaginary modes and those under 50 cm⁻¹ raised to that, which understates the entropy of what is loosely bound.", "°C": [200, 300, 400], "forward": {"rev-vdW-DF2_zero_point_change_to_the_top_eV": -0.02, "rev-vdW-DF2_prefactor_over_the_top_at_300_°C_per_s": "7.2e+12", "log10_rate_constant_per_s": {"rev-vdW-DF2": [12.8, 12.9, 12.9], "r²SCAN+rVV10": [12.8, 12.8, 12.9], "optB88-vdW": [12.8, 12.9, 12.9], "RPBE": [13.0, 13.1, 13.1], "range": [0.2, 0.3, 0.2], "range_without_RPBE": [0.0, 0.1, 0.0]}}, "backward": {"rev-vdW-DF2_zero_point_change_to_the_top_eV": -0.04, "rev-vdW-DF2_prefactor_over_the_top_at_300_°C_per_s": "8.1e+12", "log10_rate_constant_per_s": {"rev-vdW-DF2": [10.3, 10.8, 11.1], "r²SCAN+rVV10": [10.1, 10.6, 11.0], "optB88-vdW": [10.1, 10.7, 11.0], "RPBE": [10.0, 10.7, 11.1], "range": [0.3, 0.2, 0.1], "range_without_RPBE": [0.2, 0.2, 0.1]}}, "from_the_gas": {"about": "Of an ideal gas that is trapped at every collision, and then either leaves or takes this step, on 15 sites a nm².", "collisions_per_site_and_s_at_10_Pa": [5300.0, 4800.0, 4400.0], "log10_chance_per_collision": {"rev-vdW-DF2": [0.0, 0.0, 0.0], "r²SCAN+rVV10": [0.0, 0.0, 0.0], "optB88-vdW": [0.0, 0.0, 0.0], "RPBE": [-1.3, -1.8, -2.2], "range": [1.3, 1.8, 2.2], "range_without_RPBE": [0.0, 0.0, 0.0]}}}, "in_rev-vdW-DF2": {"apart": {"AlH2(hfac)*": "Al to 3 Cu; H to 3 Cu; H to 1 Cu", "AlH(hfac)*": "Al to 3 Cu; H to 1 Cu", "H*": "H to 3 Cu"}, "along_the_path": {"before": {"eV_against_the_top_on_the_structures_mesh": -0.01, "parting_Al1–H2_Å": 2.02, "bonded": "Al to 3 Cu; H to 3 Cu; H to 1 Cu"}, "top": {"eV_against_the_top_on_the_structures_mesh": 0.0, "parting_Al1–H2_Å": 2.05, "bonded": "Al to 3 Cu; H to 2 Cu; H to 1 Cu"}, "after": {"eV_against_the_top_on_the_structures_mesh": -0.17, "parting_Al1–H2_Å": 2.81, "bonded": "Al to 3 Cu; H to 3 Cu; H to 1 Cu"}}, "at_the_top": {"bonds_to_the_slab_Å": {"Al1–Cu(s)": [2.39, 2.46, 2.78], "H2–Cu(s)": [1.67, 1.77], "H3–Cu(s)": [1.68]}, "own_bonds_Å": {"Al1–H3": 1.72, "Al1–O4": 1.81, "O4–C5": 1.3, "C5–C6": 1.4, "C6–C8": 1.4, "Al1–O9": 1.82, "C8–O9": 1.3, "C8–C10": 1.53, "C10–F11": 1.35, "C10–F12": 1.35, "C10–F13": 1.35, "C5–C14": 1.53, "C14–F15": 1.35, "C14–F16": 1.35, "C14–F17": 1.35}, "bader_charge_e": 0.13, "bader_charges_e": {"Al1": 2.25, "O4": -1.28, "C5": 0.73, "C6": -0.0, "C8": 0.73, "O9": -1.28, "C10": 1.77, "F11": -0.61, "F12": -0.62, "F13": -0.63, "C14": 1.77, "F15": -0.63, "F16": -0.61, "F17": -0.62}, "work_function_eV": {"clean": 5.04, "with_it": 4.85}, "d_band_centre_of_the_bonded_atoms_when_clean_eV": -2.45, "largest_move_of_a_slab_atom_Å": 0.13, "wavenumbers_cm-1": "199i 16 18 21 26 28 38 56 93 116 120 162 205 241 248 254 283 313 352 366 388 416 482 504 529 531 604 625 655 674 715 721 763 793 828 915 1059 1069 1078 1089 1104 1125 1146 1170 1204 1285 1328 1376 1468 1506 3160", "structure_Å": "Al1 0.00 0.00 2.03; H2 -1.60 0.88 1.10; H3 1.62 -0.49 1.75; O4 -0.87 -1.08 3.20; C5 -1.68 -0.61 4.10; C6 -1.73 0.72 4.53; H7 -2.45 1.01 5.28; C8 -0.83 1.66 4.04; O9 0.07 1.45 3.13; C10 -0.83 3.10 4.57; F11 0.39 3.43 5.05; F12 -1.13 3.96 3.57; F13 -1.73 3.28 5.56; C14 -2.63 -1.66 4.67; F15 -3.38 -1.17 5.68; F16 -1.94 -2.72 5.14; F17 -3.46 -2.10 3.70; Cu(s) -1.33 -0.34 -0.01; Cu(s) -0.01 1.89 0.00; Cu(s) 1.36 -0.37 0.10; Cu(s) -2.59 1.89 0.04"}}, "notes": ["Whatever has over nine atoms other than H is in a wider cell than the rest. Each energy is taken against its own cell's clean slab.", "No barrier was sought between the gas and its adsorbed state."], "doubts": ["Some of these results are doubtful; see the notes after them."], "notes_on_the_results": {"doubts": ["AlH2(hfac)* is 0.30 eV higher in rev-vdW-DF2 in the lowest pose found with no bond past the usual limit."]}, "run_times": ["a search for a fragment's poses with the learned potential PET-MAD (117 atoms): 1,276 s on 16 vCPUs (AMD EPYC).", "a search for a step's saddles with the learned potential PET-MAD, 2 runs (117 atoms): 973 to 2,153 s each on 16 vCPUs (AMD EPYC).", "rev-vdW-DF2 search for a saddle and its ends in our DFT code, with the learned potential PET-MAD choosing the steps, 4 runs (117 atoms): 404 to 6,067 s each on 16 vCPUs (AMD EPYC, Intel Xeon).", "rev-vdW-DF2 relaxation of a slab in our DFT code (100 atoms): 52 s on 16 vCPUs (AMD EPYC).", "rev-vdW-DF2 single point on a slab in our DFT code, with a search for lower electronic states, 3 runs (100 to 117 atoms): 39 to 1,606 s each on 16 vCPUs (AMD EPYC, Intel Xeon).", "r²SCAN+rVV10 single point on a slab in our DFT code, with a search for lower electronic states, 2 runs (100 to 117 atoms): 264 to 341 s each on 16 vCPUs (AMD EPYC).", "optB88-vdW single point on a slab in our DFT code, with a search for lower electronic states, 2 runs (100 to 117 atoms): 111 to 194 s each on 16 vCPUs (AMD EPYC, Intel Xeon).", "RPBE single point on a slab in our DFT code, with a search for lower electronic states, 2 runs (100 to 117 atoms): 118 to 229 s each on 16 vCPUs (Intel Xeon).", "searches for saddles and their ends with a learned potential, and not DFT (117 atoms): 31 s on one shared H100.", "rev-vdW-DF2 force constants of an adsorbate by finite differences in our DFT code, 3 runs (117 atoms): 1,047 to 1,335 s each on 16 vCPUs (AMD EPYC)."]}